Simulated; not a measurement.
{"formula": "C8H16B2CaN4", "space_group": "Ccce", "property": "spin–orbit splittings at the band edges", "method": {"name": "r²SCAN with spin–orbit coupling", "program": "dft", "known_error": "In our tests on 11 semiconductors with no atom heavier than tellurium, r²SCAN's split-off energies were typically 5% under the measured ones (in Carrier and Wei, arXiv:cond-mat/0403409), while its gaps are usually too narrow, and its spin splittings have had only one test against measurement (Sakano et al., arXiv:1205.3005)."}, "notes": ["The bands, and so the gap, were made self-consistent with spin–orbit coupling, with no atom moved.", "The crystal has an inversion, which with time reversal keeps every level twofold, so no band's spins are split.", "The remaining notes are on the crystal's structure and ground state.", "The gap in r²SCAN+rVV10 is typically 20 to 30% too narrow, by our tests."], "structure": {"origin_choice": 2, "cell": {"a": 10.288, "b": 10.919, "c": 11.073}, "sites": [["Ca", "4a", 0, 0.25, 0.25], ["B", "8e", 0.2699, 0.25, 0.25], ["C", "16i", 0.0783, 0.0973, 0.5085], ["C", "16i", 0.0673, 0.0135, 0.6021], ["N", "16i", 0.0108, 0.0839, 0.4063], ["H", "16i", 0.1222, 0.0261, 0.6847], ["H", "16i", 0.1417, 0.1761, 0.5169], ["H", "16i", 0.1641, 0.1807, 0.8107], ["H", "16i", 0.2012, 0.1896, 0.1812]], "relaxed_in": "r²SCAN+rVV10", "starting_structure": "a measured one from the Crystallography Open Database"}, "values": {"r²SCAN_gap_without_the_coupling_eV": 3.31, "r²SCAN_gap_with_the_coupling_eV": 3.31, "valence_top_at": "Γ", "conduction_bottom_at": "Γ", "valence_spin_splitting_meV": 0, "valence_spin_splitting_coefficient_α_eV_Å": 0, "conduction_spin_splitting_meV": 0, "conduction_spin_splitting_coefficient_α_eV_Å": 0}, "ground_state": {"method": "r²SCAN+rVV10", "program": "dft", "energy_above_hull_meV_per_atom": 366, "magnetic_order": "none"}, "notes_on_the_results": {"notes": ["Without the coupling, neither edge is a threefold level that lies clear of the other bands, so no split-off energy is given.", "The remaining notes are on the crystal's structure and ground state.", "Its volume ends 6% smaller than in the measured structure from which it began. The calculation leaves out thermal and zero-point expansion."]}, "run_times": {"this_property": ["r²SCAN single point (62 atoms, 16 k-points): 16 s on 4 vCPUs (AMD EPYC).", "r²SCAN single point (62 atoms, 72 k-points): 13 s on 16 vCPUs (AMD EPYC).", "r²SCAN single point with band energies, 2 runs (62 atoms, 16 k-points): 10 s (bands at 4 k-points) and 17 s (bands at 42 k-points) on 16 vCPUs (AMD EPYC).", "r²SCAN+SOC single point with band energies (62 atoms, 16 k-points, with a search for the band edges over many further k-points): 27 s on 16 vCPUs (AMD EPYC).", "Together these used 19 vCPU-minutes."]}}